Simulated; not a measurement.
{"formula": "PtHg4", "space_group": "Im-3m", "property": "optical response and colour of a metal", "method": {"name": "r²SCAN", "program": "dft", "known_error": "In our tests on 21 metals, its reflectance near 633 nm missed the measured one by 4 percentage points in the median, but by 19 to 28 in copper, TiN and AuAl₂, and in an earlier test by 38 in VN."}, "notes": ["The spectrum is that of independent particles, without local fields or spin–orbit coupling. The free electrons' damping isn't calculated, but taken as 0.1 eV. The transitions between bands are smeared by 0.1 eV, and their lifetimes, which would smooth peaks and dips, are left out.", "A reflectance is a flat surface's at normal incidence, and the colour is that of its mirror reflection in daylight. They and ε are means over polarisations. The film is free-standing and has that mean ε, and the sunlight is AM1.5G. The sphere is far smaller than the wavelength, and a value for a range is a mean over photon energy.", "The lowest plasmon is taken as the first energy at which ε₁ rises through zero with an ε₂ under 2, or under 5 if that zero is sharp. The strongest peak of energy loss can lie far higher. Over 8 eV ε₁ often grazes zero, so the plasmon can be many eV wide, and another zero could have counted. Its energy hasn't been tested against measurement."], "structure": {"cell": {"a": 6.284}, "sites": [["Pt", "2a", 0, 0, 0], ["Hg", "8c", 0.25, 0.25, 0.25]], "relaxed_in": "r²SCAN", "starting_structure": "a measured one from the Crystallography Open Database"}, "values": {"unscreened_plasma_energy_of_free_electrons_eV": 3.3, "lowest_plasmon_eV": 9.22, "interband_onset_eV": null, "reflectance_percent": {"450 nm": 50, "550 nm": 63, "633 nm": 66, "650 nm": 66}, "permittivity_at_633_nm": {"ε1": -10, "ε2": 25}, "interband_ε2": {"0.5 eV": 5.0, "0.75 eV": 16, "1 eV": 28, "1.25 eV": 35, "1.5 eV": 37, "2 eV": 23, "3 eV": 8.7, "5 eV": 6.3}, "plasmonic_quality_−ε1/ε2_at_633_nm": 0.42, "colour_CIELAB": {"L*": 83, "a*": -3, "b*": 11, "C*": 12}, "sunlight_absorbed_by_an_opaque_piece_percent": 42, "daylight_through_a_10_nm_film_percent": 24, "absorption_of_a_small_sphere_in_water_um2_per_um3": {"400 to 700 nm": 21, "700 to 1350 nm": 3.3}, "mean_interband_ε2_from_800_to_2500_nm": 25}, "ground_state": {"method": "r²SCAN", "program": "dft", "energy_above_hull_meV_per_atom": 0, "magnetic_order": "none"}, "notes_on_the_results": {"notes": ["The mean ε₁ first rises through zero at 0.54 eV, but with an ε₂ of 12 that is too damped to count as a plasmon. The lowest zero that is sharp, or has little loss, is the plasmon at 9.22 eV.", "Up to 8 eV, the mean ε₂ of the transitions between bands has a local peak of 38 at 1.6 eV. It is already over 1 at 0.3 eV, the lowest energy that is looked at, so no onset is given. A clear window, in which it stays under 1 just above the plasmon, is looked for only where the plasmon lies under 5 eV.", "The absorption of a small sphere of it in water has no strong, clear peak between 0.5 and 5 eV, but rises to 85 μm² per μm³ by 5 eV. The sphere's plasmon needs ε₁ near −3.5 and a small ε₂."]}, "run_times": {"this_property": ["r²SCAN single point with independent-particle optics (5 atoms, 8×8×8 k-mesh, 40 empty bands): 4.1 min on 4 vCPUs (AMD EPYC)."]}}